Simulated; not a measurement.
{"property": "core-level binding energies and their shifts (XPS)", "surface": "bare GaN(10-10)", "species": "Ti(NMe2)4 (tetrakis(dimethylamido)titanium), adsorbed whole. Its Ti is bonded to 1 N of the surface; 2 of its N are each bonded to 1 Ga of the surface.", "structure_from": "r²SCAN+rVV10 in our DFT code relaxed it, after a search with a learned potential. It's the lowest structure found in which the adsorbate stays whole, and its reactions, which may lead lower, weren't searched for. In that functional it lies at -4.08 eV from the clean slab and the free adsorbate.", "series": ["Core levels after adsorption of compounds of Ti on bare GaN(10-10), changing the ligands", "Core levels after adsorption of the compounds M(NMe2)4 on bare GaN(10-10), changing the central atom M"], "slab": "The slab was cut from the bulk crystal, with 4 bilayers and a bare, relaxed back. The lowest 2 are held. Here its cell has 48 Ga, 52 N, Ti, 8 C and 24 H in all, on 0.99 nm², which makes 1.01 of the added species per nm².", "definition": "A binding energy is the energy that takes one electron out of that atom's core shell, with the other electrons relaxed and the nuclei held, as in the main line of an X-ray photoelectron spectrum (XPS). It counts from the clean face's vacuum level, with the substrate's own lines held where they are on the clean face, as spectra are aligned in practice. A measured spectrum counts from the sample's Fermi level, and so lies several eV lower, so it's the distances between the lines here, the substrate's included, that compare with one. A shift is this line less the other, so that a positive one is a higher binding energy. Its initial-state part is the change in the depth of the shell's Kohn–Sham level without a hole, and its final-state part is the rest, which is negative where the hole is better screened. Satellites, multiplets and vibrations are left out.", "method": "Plane-wave PAW DFT in VASP 6.6.1, in r²SCAN, HSE06 and PBEsol, all on that one structure, with a cutoff of 450 eV, real-space projectors, Gaussian smearing of 0.05 eV, the Γ point, and the Coulomb kernel cut off across the vacuum. The PAW files are Ga_d, N_GW, Ti_sv, C and H. Each energy is the difference of two self-consistent total energies, with and without the hole (ΔSCF). The hole is spherical and has no spin, and the rest of the core is frozen. The runs have no spin. The electron leaves the slab. Our own classical correction turns the thin slab, with a hole in every cell, into a thick solid with one hole. It treats the hole as a charge in a layered dielectric (after Komsa and Pasquarello, Phys. Rev. Lett. 110, 095505, 2013), whose permittivity is the slab's own answer to a field in r²SCAN. With a hole the bands' fillings are held, with few or no empty bands, so VASP's warnings of too few bands and of their order are expected. The energy is minimised until a step gains under 3 meV, or for at most 16 steps (twice, if those still gain over 30), in PBEsol from the ground state's orbitals, and then in each other functional from the last one's. That aims at the state which grows out of the ground state, though where the hole pulls an empty level down, electrons can drift into it. Charges are Bader's, from critic2, and count the hole's own. They're only a rough guide to a shift, since a hole makes its atom's basin swell, and the border between two atoms of one element moves easily. So a species' gain of Bader electrons overstates what the hole draws from the slab, most of all where its atom is bonded to the surface. A bond here is a distance within about 0.4 Å of the sum of two covalent radii.", "scale": "The calculation gives only differences, so each functional is made to match one measured line of each element, which no shift depends on: Ti 2p3/2 at 453.8 eV from the Fermi level in titanium (as given by the X-Ray Data Booklet), with HSE06 made to match r²SCAN on TiCl4 gas instead; N 1s at 405.52 eV in NH3 gas (as given by Jana and Herbert, 2023); C 1s at 290.84 eV in CH4 gas (as given by Wang and Chong, 2025); Ga 2p3/2 at 1116.4 eV from the Fermi level in gallium (as given by the X-Ray Data Booklet), with HSE06 made to match r²SCAN on GaMe3 gas instead. ", "known_errors": "Our lab check was on OH, water and small molecules on oxides, half of them on TiO₂. r²SCAN missed 14 measured shifts between two lines of one element in one sample by 0.30 eV on average, or 11% of their mean size (HSE06 by 0.31 eV and PBEsol by 0.29 eV), and by 1.1 at most, and had the right sign in 14 of the 14 of 0.2 eV or more. It missed 4 distances between lines of unlike elements by 0.34 eV on average, or 0.16% (HSE06 by 0.26 eV and PBEsol by 0.53 eV), and by 0.5 at most. That met our own marks. It had no case like this one, with such a species on this sort of substrate, so these values' errors may be larger. A transition metal's own line in a compound is less sure: r²SCAN missed 6 measured shifts of Ti, Cr, Fe and Co between gases by 0.45 eV on average, or 18% (HSE06 by 0.30 eV). The scale of Ti and Ga is set in a metallic crystal, and carries over to other materials less well. On such scales r²SCAN's binding energies of gases were off from measurements by -0.1 to +0.1 eV for Sn, -1.2 to -0.3 eV for Ti, -1.1 to -0.3 eV for Cr, +0.3 to +0.4 eV for Fe and +0.2 to +0.9 eV for Co (at most 0.3%), and no other element was tested. A distance between such a line and another element's has that error too, and shifts between like compounds should be surer. On the molecules by which we chose the PAW files, r²SCAN's shifts differed on average from those of all-electron PySCF, whose whole core relaxes, by 0.09 eV for Ti (3%; 3 molecules; 0.10 eV in the final-state part alone), 0.04 eV for N (1%; 8 molecules; 0.02 eV in the final-state part alone), 0.05 eV for C (1%; 10 molecules; 0.03 eV in the final-state part alone) and 0.04 eV for Ga (2%; 4 molecules; 0.29 eV in the final-state part alone). In tests on a few insulators and semiconductors, a line moved by 0.03 eV on average and 0.16 at most with the holes twice as far apart, at the same coverage (21 holes, in PBEsol); by 0.03 eV on average and 0.10 at most with a thicker slab (9 holes, in PBEsol); by 0.01 eV on average and 0.08 at most with a finer k-mesh (15 holes, in PBEsol); by 0.03 eV on average and 0.13 at most with a cutoff of 600 eV and exact projectors (9 holes, in r²SCAN). Between our thin slabs of one compound, the distance of the substrate's own lines from each other varies by up to about 0.4 eV (0.7 in SrTiO₃). No shift of a surface species from a free molecule was checked against measurements, and such a one also has the error of the face's vacuum level. The lines are for this coverage, and include the field of the species in the other cells. In three PBEsol tests outside metals, a quarter of the coverage moved a line by 0.14 to 0.37 eV, or 14 to 27% of the species' change to the vacuum level. A line also depends on its structure: bonds 0.02 Å shorter moved one molecule's Hf 4f by 0.22 eV.", "doubts_on_the_structure": ["It counts as whole, but has 2 Ti–N bonds stretched by over 18%, and so has gone part of the way to a reaction."], "substrate": {"about": "Its own lines are of a hole on one atom near the clean slab's middle, which is only 5 Å under its outermost atoms, moved by their initial-state shifts to the mean of that element's atoms there.", "binding_energy_eV": {"Ga 2p3/2": {"r²SCAN": 1121.56, "HSE06": 1121.52, "PBEsol": 1121.49}, "N 1s": {"r²SCAN": 401.79, "HSE06": 401.79, "PBEsol": 402.08}}, "electronic_permittivity_in_the_slab's_middle_in_r²SCAN": 5.9, "change_of_the_vacuum_level_from_the_clean_face's_in_r²SCAN_eV": -1.46}, "lines": [{"line": "Ti 2p3/2", "atom": "Ti1", "which_is": "Ti in Ti(NMe2)4, bonded to 4 N, and to N of the surface", "atoms_like_it_with_itself": 1, "bond_lengths_ang": {"N": [1.9, 1.92, 2.3, 2.31], "surface N": [2.02]}, "height_over_the_clean_face's_outermost_heavy_atom_ang": 2.1, "doubt": "Its energy was slow to settle, probably as electrons drifted into a level that the hole pulls down. So every functional's value may include some or all of that transfer, and a measured line may be split, or lie higher. ", "binding_energy_eV": {"r²SCAN": 461.54, "HSE06": 461.55, "PBEsol": 461.25}, "shifts": [{"from": "free Ti(NMe2)4's Ti bonded to 4 N", "eV": {"r²SCAN": 0.97, "HSE06": 0.99, "PBEsol": 0.94}, "initial-state_part_in_r²SCAN_eV": 2.4, "final-state_part_in_r²SCAN_eV": -1.43}], "in_r²SCAN": {"bader_charge_without_and_with_the_hole_e": [2.07, 1.77], "species'_gain_of_bader_electrons_with_the_hole": 0.47, "correction_for_the_hole's_images_already_included_eV": 3.67}}, {"line": "N 1s", "atom": "N2", "which_is": "N in Ti(NMe2)4, bonded to 2 C and Ti, and to Ga of the surface", "atoms_like_it_with_itself": 2, "bond_lengths_ang": {"C": [1.47, 1.47], "Ti": [2.31], "surface Ga": [1.96]}, "height_over_the_clean_face's_outermost_heavy_atom_ang": 1.9, "binding_energy_eV": {"r²SCAN": 403.54, "HSE06": 403.59, "PBEsol": 403.69}, "shifts": [{"from": "the substrate's own line", "eV": {"r²SCAN": 1.75, "HSE06": 1.8, "PBEsol": 1.61}, "initial-state_part_in_r²SCAN_eV": 0.91, "final-state_part_in_r²SCAN_eV": 0.84}, {"from": "free Ti(NMe2)4's N bonded to 2 C and Ti", "eV": {"r²SCAN": 0.71, "HSE06": 0.69, "PBEsol": 0.69}, "initial-state_part_in_r²SCAN_eV": 1.88, "final-state_part_in_r²SCAN_eV": -1.17}], "in_r²SCAN": {"bader_charge_without_and_with_the_hole_e": [-1.27, -1.2], "species'_gain_of_bader_electrons_with_the_hole": 0.26, "correction_for_the_hole's_images_already_included_eV": 3.62}}, {"line": "C 1s", "atom": "C3", "which_is": "C in Ti(NMe2)4, bonded to 3 H and N", "atoms_like_it_with_itself": 8, "bond_lengths_ang": {"H": [1.1, 1.1, 1.1], "N": [1.47]}, "height_over_the_clean_face's_outermost_heavy_atom_ang": 2.3, "binding_energy_eV": {"r²SCAN": 290.63, "HSE06": 290.64, "PBEsol": 290.56}, "shifts": [{"from": "free Ti(NMe2)4's C bonded to 3 H and N (the mean of 8 such atoms, at 290.83 eV in r²SCAN, which lie from 290.77 to 290.88)", "eV": {"r²SCAN": -0.19, "HSE06": -0.21, "PBEsol": -0.24}, "initial-state_part_in_r²SCAN_eV": 1.22, "final-state_part_in_r²SCAN_eV": -1.41}], "in_r²SCAN": {"bader_charge_without_and_with_the_hole_e": [0.32, -0.79], "species'_gain_of_bader_electrons_with_the_hole": 0.18, "range_of_the_like_atoms'_initial-state_shifts_from_this_one_eV": [-0.14, 0.4], "correction_for_the_hole's_images_already_included_eV": 3.65}}, {"line": "N 1s", "atom": "N4", "which_is": "N in Ti(NMe2)4, bonded to 2 C and Ti", "atoms_like_it_with_itself": 2, "bond_lengths_ang": {"C": [1.45, 1.45], "Ti": [1.92]}, "height_over_the_clean_face's_outermost_heavy_atom_ang": 3.5, "binding_energy_eV": {"r²SCAN": 403.21, "HSE06": 403.2, "PBEsol": 403.4}, "shifts": [{"from": "the substrate's own line", "eV": {"r²SCAN": 1.43, "HSE06": 1.41, "PBEsol": 1.32}, "initial-state_part_in_r²SCAN_eV": 0.69, "final-state_part_in_r²SCAN_eV": 0.74}, {"from": "free Ti(NMe2)4's N bonded to 2 C and Ti", "eV": {"r²SCAN": 0.38, "HSE06": 0.31, "PBEsol": 0.4}, "initial-state_part_in_r²SCAN_eV": 1.66, "final-state_part_in_r²SCAN_eV": -1.28}], "in_r²SCAN": {"bader_charge_without_and_with_the_hole_e": [-1.22, -1.18], "species'_gain_of_bader_electrons_with_the_hole": 0.27, "range_of_the_like_atoms'_initial-state_shifts_from_this_one_eV": [0.0, 0.14], "correction_for_the_hole's_images_already_included_eV": 3.8}}, {"line": "Ga 2p3/2", "atom": "Ga5", "which_is": "surface Ga bonded to 3 N, and to N of the species", "atoms_like_it_with_itself": 1, "bond_lengths_ang": {"N": [1.87, 1.96, 1.96], "species N": [2.01]}, "height_over_the_clean_face's_outermost_heavy_atom_ang": 0.0, "binding_energy_eV": {"r²SCAN": 1121.51, "HSE06": 1121.48, "PBEsol": 1121.41}, "shifts": [{"from": "the substrate's own line", "eV": {"r²SCAN": -0.06, "HSE06": -0.03, "PBEsol": -0.09}, "initial-state_part_in_r²SCAN_eV": -0.13, "final-state_part_in_r²SCAN_eV": 0.07}], "in_r²SCAN": {"bader_charge_without_and_with_the_hole_e": [1.62, 1.93], "correction_for_the_hole's_images_already_included_eV": 3.42}}, {"line": "Ga 2p3/2", "atom": "Ga6", "which_is": "surface Ga bonded to 3 N, and to N of the species", "atoms_like_it_with_itself": 1, "bond_lengths_ang": {"N": [1.92, 1.93, 1.96], "species N": [1.96]}, "height_over_the_clean_face's_outermost_heavy_atom_ang": 0.0, "binding_energy_eV": {"r²SCAN": 1121.96, "HSE06": 1121.96, "PBEsol": 1121.83}, "shifts": [{"from": "the substrate's own line", "eV": {"r²SCAN": 0.39, "HSE06": 0.44, "PBEsol": 0.33}, "initial-state_part_in_r²SCAN_eV": 0.37, "final-state_part_in_r²SCAN_eV": 0.02}], "in_r²SCAN": {"bader_charge_without_and_with_the_hole_e": [1.62, 1.92], "correction_for_the_hole's_images_already_included_eV": 3.44}}, {"line": "N 1s", "atom": "N7", "which_is": "surface N bonded to 3 Ga, and to Ti of the species", "atoms_like_it_with_itself": 1, "bond_lengths_ang": {"Ga": [1.96, 1.96, 1.96], "species Ti": [2.02]}, "height_over_the_clean_face's_outermost_heavy_atom_ang": 0.1, "binding_energy_eV": {"r²SCAN": 401.61, "HSE06": 401.64, "PBEsol": 401.86}, "shifts": [{"from": "the substrate's own line", "eV": {"r²SCAN": -0.18, "HSE06": -0.15, "PBEsol": -0.22}, "initial-state_part_in_r²SCAN_eV": -0.13, "final-state_part_in_r²SCAN_eV": -0.05}], "in_r²SCAN": {"bader_charge_without_and_with_the_hole_e": [-1.61, -1.36], "correction_for_the_hole's_images_already_included_eV": 3.47}}], "agreement_of_the_functionals": {"shifts_whose_sign_they_agree_on": 8, "shifts_whose_sign_they_disagree_on": 0, "other_shifts_within_0.1_eV_of_zero_in_one_or_more": 1, "their_mean_span": "0.08 eV, or 12% of the shifts' mean size"}, "clean_face's_top_atoms'_binding_energies_in_r²SCAN_eV": ["N bonded to 3 Ga, 0.0 Å deep: 400.98", "Ga bonded to 3 N, 0.3 Å deep: 1122.21", "Ga bonded to 4 N, 0.8 Å deep: 1121.22", "N bonded to 4 Ga, 0.9 Å deep: 402.21"], "structure": {"about": "In Å, with z along the outward normal. The atoms with lines are numbered, and the rest of the species and the slab's nearest atoms follow.", "cell_ang": [[10.845, 0.0, 0.0], [-4.937, 9.095, 0.0], [0.0, 0.0, 25.0]], "atoms": ["Ti1 0.00 0.00 0.00", "N2 1.07 -2.04 -0.17", "C3 0.34 -3.25 0.23", "N4 1.23 0.60 1.34", "Ga5 -1.34 2.74 -2.10", "Ga6 1.12 -1.84 -2.12", "N7 0.20 -0.10 -2.01", "C 2.60 1.04 1.14", "C 0.86 0.79 2.73", "H 2.73 2.07 1.50", "H 3.30 0.40 1.70", "H 2.86 1.03 0.08", "H 1.41 0.10 3.39", "H -0.21 0.64 2.89", "H 1.10 1.81 3.06", "C -1.93 2.48 0.64", "N -0.80 2.14 -0.26", "C 0.29 3.06 0.13", "H -2.10 3.56 0.64", "H -2.85 2.01 0.30", "H -1.72 2.15 1.66", "H 1.23 2.78 -0.37", "H 0.49 3.01 1.20", "H 0.04 4.10 -0.11", "C 2.42 -2.13 0.39", "H 2.39 -2.08 1.49", "H 3.04 -1.29 0.05", "H 2.92 -3.06 0.08", "H 0.37 -3.38 1.32", "H -0.72 -3.16 -0.05", "H 0.76 -4.15 -0.23", "C -2.96 -0.54 0.56", "N -1.56 -0.64 0.88", "C -1.39 -1.40 2.11", "H -3.10 0.00 -0.38", "H -3.41 -1.53 0.41", "H -3.51 -0.02 1.36", "H -0.34 -1.53 2.36", "H -1.88 -0.89 2.96", "H -1.84 -2.39 2.01", "N -2.24 4.38 -2.10", "N 0.09 -3.18 -3.03", "N 2.82 -1.69 -3.00", "Ga -1.49 -0.35 -2.98", "Ga 1.32 1.18 -2.97", "N -2.39 1.36 -3.00", "N 0.38 2.87 -3.04", "N 3.01 1.34 -2.13", "N -2.54 -1.69 -2.18", "Ga 1.38 4.34 -2.42", "Ga -1.69 -3.27 -2.44", "Ga -4.18 1.32 -2.41", "N 0.54 5.93 -2.13", "Ga -3.90 4.19 -2.93", "Ga 3.87 -0.23 -2.43", "N -5.04 2.89 -2.12", "Ga -1.17 5.68 -2.92", "Ga -0.23 -2.61 -4.89", "Ga 2.52 -1.12 -4.88", "Ga -2.70 1.95 -4.88", "Ga 0.05 3.45 -4.89", "N 1.60 0.60 -4.84", "N -1.15 -0.90 -4.85", "N 5.66 -0.17 -3.02"]}, "run_times": ["the ground state of a slab in VASP, in PBEsol and then r²SCAN and then HSE06, with its answer to a field (133 atoms): 1,838 s on 16 vCPUs (Intel Xeon).", "a core hole of a slab in VASP, in PBEsol and then r²SCAN and then HSE06, 7 runs (133 atoms): 1,245 to 2,220 s each on 16 vCPUs (AMD EPYC, Intel Xeon)."]}